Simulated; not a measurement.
{"material": "amorphous Sn₄₄Al₃₀Si₁₄In₁₂ oxide", "nominal_atomic_percent": {"Al": 10.75, "In": 4.3, "O": 64.16, "Si": 5.02, "Sn": 15.77}, "how_its_cells_were_made": "The learned potential PET-MAD-S 1.6 cooled 6 melts of about 100 atoms (starting temperature 3400 to 3700 K) at 75 to 82 K/ps, with its pressure corrected to DFT's, to 45% of their starting temperature, and then to 300 K in a few ps. VASP, in r²SCAN+rVV10 without spin, then relaxed each glass's atoms and volume at 0 K. Springs kept the hot anions from pairing. So fast a quench leaves more disorder than a real glass has, and the composition may really crystallise or unmix.", "cell": "Number 6 of 6. One cell's values scatter about the glass's.", "atoms_in_the_cell": {"Al": 10, "In": 4, "O": 63, "Si": 5, "Sn": 16}, "structure": {"method": "A learned potential's quench, last relaxed in r²SCAN+rVV10 by our DFT code.", "cubic_cell_side_angstrom": 10.57, "positions_angstrom": {"Al": [[2.22, 8.29, 9.66], [8.42, 7.61, 7.22], [6.87, 8.66, 3.37], [9.43, 7.29, 3.01], [2.1, 8.22, 2.2], [10.55, 4.74, 1.32], [3.64, 8.25, 4.98], [6.6, 5.42, 5.73], [8.49, 4.78, 8.65], [4.26, 2.87, 1.2]], "In": [[4.56, 3.62, 4.45], [9.57, 7.21, 10.27], [1.47, 4.86, 9.28], [3.24, 10.46, 7.6]], "O": [[2.98, 10.07, 9.74], [7.3, 3.74, 9.74], [9.84, 0.38, 2.76], [2.93, 7.6, 0.68], [3.11, 1.78, 0.56], [0.41, 4.5, 5.96], [9.35, 1.73, 5.13], [6.07, 5.15, 4.01], [5.03, 2.38, 8.13], [7.47, 7.03, 2.81], [6.1, 8.31, 10.44], [2.55, 6.78, 5.49], [1.67, 4.86, 0.73], [5.33, 10.46, 7.39], [5.23, 6.39, 1.79], [4.43, 7.96, 6.72], [6.93, 8.38, 8.03], [4.91, 5.08, 6.21], [9.67, 8.1, 8.38], [9.73, 6.25, 1.59], [1.99, 10.07, 1.58], [1.11, 2.87, 8.69], [0.63, 9.97, 5.34], [5.92, 0.62, 9.8], [4.38, 4.2, 10.5], [7.03, 10.31, 4.79], [8.02, 2.19, 2.88], [2.41, 1.39, 6.38], [7.74, 6.39, 9.34], [9.99, 5.13, 9.75], [7.48, 1.27, 7.63], [10.11, 6.41, 4.57], [0.64, 8.52, 10.41], [0.27, 4.27, 3.1], [7.35, 4.7, 1.7], [2.63, 3.92, 5.07], [6.51, 10.06, 2.24], [8.88, 9.13, 6.31], [10.29, 0.66, 7.83], [4.25, 1.46, 3.76], [8.65, 8.76, 3.64], [8.43, 1.18, 10.56], [5.4, 8.32, 4.36], [8.73, 9.02, 0.61], [2.34, 6.46, 2.85], [9.21, 3.25, 7.92], [9.23, 5.96, 7.18], [1.89, 8.91, 7.87], [3.59, 9.92, 5.63], [0.66, 0.8, 0.01], [2.83, 8.98, 3.59], [8.34, 4.48, 5.25], [3.81, 4.01, 2.47], [5.83, 2.16, 1.59], [9.79, 3.12, 1.08], [7.21, 7.08, 5.95], [0.33, 8.31, 2.54], [5.22, 6.26, 8.78], [6.32, 2.5, 5.12], [1.4, 1.82, 3.61], [7.02, 4.47, 7.37], [2.97, 4.4, 7.83], [2.42, 6.69, 8.82]], "Si": [[6.02, 1.09, 8.27], [2.3, 0.47, 0.3], [6.4, 7.34, 9.22], [6.5, 5.74, 2.54], [9.61, 5.36, 5.73]], "Sn": [[3.59, 6.25, 7.2], [10.1, 2.35, 3.16], [6.11, 8.96, 6.2], [0.11, 9.43, 7.29], [9.3, 10.28, 4.68], [9.96, 1.87, 9.29], [1.78, 3.15, 6.77], [3.47, 5.69, 1.3], [7.96, 2.69, 6.33], [10.47, 9.83, 1.24], [2.47, 0.37, 4.36], [6.25, 1.21, 3.48], [1.53, 5.4, 4.3], [7.06, 10.04, 0.3], [5.52, 4.17, 8.82], [7.67, 2.91, 1.0]]}}, "density": {"method": "The volume that VASP's r²SCAN+rVV10 gave after the learned potential's quench.", "known_error": "It was 4% from the measured density (root mean square) in 45 oxide glasses and dense films.", "g_per_cm3": 5.31}, "thermal_conductivity": {"method": "Calculated by the harmonic theory of Allen and Feldman, in r²SCAN+rVV10 without spin, by our plane-wave PAW DFT code. That relaxed the cell's atoms again at its volume, to 0.003 eV/Å, and found its force constants by perturbation theory, at 500 eV and Γ. They were interpolated to 4×4×4 wavevectors, with the long-ranged forces of the Born charges. A mode's diffusivity sums its couplings to the others by the heat flux, and we gave that sum's delta function a Gaussian's standard deviation of 1.3 meV, which is four spacings of the lower half of the modes. The modes have Bose–Einstein statistics, and the structure is frozen at every temperature. Anharmonicity, the long free paths of sound waves, any electrons' heat and a film's interfaces are left out.", "known_error": "It usually reads low, and it failed its check on films. For about 55 bulk oxide glasses at room temperature, it gave a median 0.8 of the measured value, and 0.65 to 1.1 for eight in ten. About a quarter of those were measured as diffusivities, which we multiplied by our own heat capacities. For 19 oxide and nitride films the median was 0.8 too, but that range was 0.5 to 1.6, and it predicted the changes between one laboratory's films no better than assuming none. In–Zn and In–Ga–Zn oxides read 0.45 to 0.75, and no oxide of Hf or Zr could be checked. Other temperatures are nearly unchecked, and the cold values can be much lower still, as Si₃N₄'s was at 100 K.", "at_300_k_w_per_m_k": 0.81, "along_x_y_and_z_at_300_k_w_per_m_k": [0.763, 0.843, 0.824], "by_temperature_w_per_m_k": {"100 K": 0.407, "150 K": 0.562, "200 K": 0.673, "250 K": 0.753, "300 K": 0.81, "400 K": 0.882, "500 K": 0.922, "600 K": 0.947}}, "dielectric_response": {"method": "Perturbation theory in r²SCAN+rVV10 by our DFT code, on a shifted 2×2×2 mesh, with the ions' part from the harmonic modes at Γ. One soft mode can dominate that part in a cell.", "known_error": "These weren't themselves checked against measurements. In 356 oxide cells both constants were a median 2% above those of a method in VASP, whose static constant erred by about 25% against measured oxides. That one was 1.6 to 1.8 times too high for five of nine films with much La or Zr, and only 0.4 to 0.6 of the four highest measured constants, those of Nb₂O₅, SrTa₂O₆, LaLuO₃ and a bismuth borate.", "electronic_dielectric_constant": 3.64, "static_dielectric_constant": 11.8, "mean_born_charges_e": {"Al": 2.98, "In": 3.24, "O": -1.97, "Si": 3.31, "Sn": 4.05}}, "run_times": ["r²SCAN+rVV10 relaxation, perturbation theory with a field and Allen–Feldman sums in our DFT code (98 atoms): 458 s on 16 vCPUs (AMD EPYC)."]}